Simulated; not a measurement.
{"step": "SiHCl3* → SiHCl2* + Cl*", "covered_by": "iPr-amd*, 2 in the cell, or 1.3 a nm²", "abbreviations": {"iPr-amd": "N,N'-diisopropylacetamidinate, C8H17N2"}, "face": "CoSi₂(111)", "about": "Part of a network of reactions for the thermal atomic layer deposition of CoSi2 on itself. The slab was cut from the crystal at rev-vdW-DF2's lattice (a = 5.349 Å), and is 10.7 Å thick, with its lowest 50% of atoms held and Si outermost. In rev-vdW-DF2 it had the lowest surface energy of 18 endings of 9 low-index faces that aren't polar, each in its smallest cell, at chemical potentials midway between those of the film's equilibria with its two neighbouring solids. In rev-vdW-DF2's tests of this slab with Cl, CO and an adatom, a finer k-mesh than the energies' moved an energy of adsorption by up to 0.02 eV (1.6%), a wider cell (where the site was the same) by 0.01 eV (1.2%), and more held layers by 0.09 eV (7.5%), where the percentages are of those energies' mean size.", "method": "Plane-wave PAW DFT in our DFT code. rev-vdW-DF2 made the structures and vibrations, from starts that learned potentials proposed, and r²SCAN+rVV10, optB88-vdW and RPBE are single points on those structures. optB88-vdW is close kin to rev-vdW-DF2, so their agreement shows little. RPBE has no dispersion, so it binds large fragments too weakly, to the slab and to each other. A star marks what is adsorbed. Energies are electronic, with no zero-point energy unless they say so. PET-MAD ran with D3 dispersion. The slab is Co48Si96, with its lowest 72 atoms held, in a cell of 1.49 nm² by 30 Å, with a dipole correction. Its k-mesh is 2×2 shifted for structures and 3×3 shifted for energies, which are extrapolated from a Gaussian smearing of 0.2 eV. Each energy had a search for lower electronic states. rev-vdW-DF2's also tested for a magnet, and the other methods have spin only where it found one. In a bond or a structure the slab's atoms are marked (s) and the layer's (l), and z is from the slab's highest atom under the layer alone. Atoms count as bonded within 1.22 times the sum of their covalent radii plus 0.1 Å, and hollows of different stacking aren't told apart. Wavenumbers are with the slab held still, so by the reduced mass the stretch of a bond to one of its atoms is too low, by up to about half where that atom is much the lighter. The layer is held still too, so the stretch of a heavy atom's bond to one of its light atoms can be several times too low. The layer's copies are spectators, and whatever the equation names is added to them. Every structure has that same count, which stay whole on the slab but are arranged anew, and its energy is taken against the layer alone, as its own search arranged it, which needn't be the lowest way. What is added can squeeze the spectators into the rest of a small cell, which can cost more than on a wide face at this coverage. Only a metal atom that is added, bare or in a complex, may bond to spectators, and not if one of its ligands is their like. Any other bond to one counts as another species, and so as another step. Whether such a layer would form, or last at a process's temperature, isn't tested here. Each reactant and product is at its lowest found, in a cell of its own with the whole layer. But SiHCl3* was sought by landing the free molecule, so a lower form may lie behind a barrier. A path may pass through such a form, and the values still count from the given one.", "the_layer_alone_in_rev-vdW-DF2": {"copies_by_their_bonds": {"N to 1 Co; N to 1 Si": 2}}, "search": "The learned potential PET-MAD began 18 scans and 40 guesses with the bonds half made, tried tops in 64 further arrangements of the spectators, and refined the lowest. DFT tried 2 of its lowest paths, and a lower one may exist. Moves between sites, of the spectators too, are taken to be faster than the step.", "known_errors": ["Against 15 barriers of small molecules on Ru, Rh, Ir and NiAl, derived from measurements (three are those of functionals that match molecular beams, one of them RPBE), the mean absolute error was 0.41 eV (46% of the mean size) in rev-vdW-DF2, 0.50 (55%) in r²SCAN+rVV10, 0.35 (39%) in optB88-vdW and 0.16 (18%) in RPBE. On average rev-vdW-DF2 put the 7 from the gas 0.56 eV (77%) too low, the 5 splittings on the surface 0.29 eV (31%) too low and the 3 recombinations 0.28 eV (22%) too high. In rev-vdW-DF2, 29 differences between them of over 0.2 eV (0.87 on average) were 58% off, and 86% had the right sign. So rev-vdW-DF2 missed our pass mark (0.2 eV and 25%, with differences under 50% off and 85% right in sign). RPBE met it. Trends between faces are barely tested. No measured case had a halogen, a precursor or a large ligand, or was on Mo or a silicide.", "That check is of clean faces. Among spectators only two values were checked, water's binding among O on Ru and CO's barrier to burning among O on Rh (with 0.44 of a layer, against the measured 0.5), and the mean absolute error was 0.18 eV (20% of the mean size) in rev-vdW-DF2, 0.33 (37%) in r²SCAN+rVV10, 0.18 (21%) in optB88-vdW and 0.27 (30%) in RPBE. These are too few for a pass.", "A lower arrangement may exist. A fragment that is no step's reactant has seldom had such a start.", "Of 161 random states and tops on covered faces, a search twice as long from another seed found one lower by over 0.1 eV for 29 (18%), by 1.12 eV at most, and only a higher one for 25. It found one for 1 of the 2 that had none.", "In 14 random cases with no spin in the narrower cells, VASP's r²SCAN+rVV10 gave the saddles' heights over their two ends within 0.008 eV of this program's on average (1.0% of their mean size), and 0.04 eV at worst."], "outcome": "The top is a saddle that was converged on DFT's forces, with a negative curvature along its mode. DFT relaxations from its two sides gave the structures before and after it. Those could stop at 0.05 eV/Å, so either may be a shelf and no true minimum.", "top_above_the_reactants_eV": {"covered": {"rev-vdW-DF2": 0.96, "r²SCAN+rVV10": 0.97, "optB88-vdW": 1.02, "RPBE": 2.12, "range": "1.16 eV, 92% of their mean size (0.06 eV without RPBE)"}, "clean": {"rev-vdW-DF2": 1.02, "r²SCAN+rVV10": 1.0, "optB88-vdW": 1.11, "RPBE": 1.32}}, "top_above_the_free_molecule_eV": {"covered": {"rev-vdW-DF2": 0.54, "r²SCAN+rVV10": 0.55, "optB88-vdW": 0.44, "RPBE": 2.38, "range": "1.94 eV, 198% of their mean size (0.11 eV without RPBE)", "signs": "agree"}, "clean": {"rev-vdW-DF2": 0.63, "r²SCAN+rVV10": 0.59, "optB88-vdW": 0.61, "RPBE": 1.54}}, "top_above_the_products_eV": {"covered": {"rev-vdW-DF2": 1.97, "r²SCAN+rVV10": 2.24, "optB88-vdW": 1.91, "RPBE": 1.94, "range": "0.33 eV, 16% of their mean size (0.33 eV without RPBE)"}, "clean": {"rev-vdW-DF2": 1.79, "r²SCAN+rVV10": 1.96, "optB88-vdW": 1.72, "RPBE": 1.68}}, "reaction_energy_eV": {"covered": {"rev-vdW-DF2": -1.01, "r²SCAN+rVV10": -1.27, "optB88-vdW": -0.89, "RPBE": 0.19, "range": "1.46 eV, 174% of their mean size (0.38 eV without RPBE)", "signs": "differ, but only by RPBE's"}, "clean": {"rev-vdW-DF2": -0.77, "r²SCAN+rVV10": -0.96, "optB88-vdW": -0.62, "RPBE": -0.36}}, "rise_of_the_top_from_the_clean_face_eV": {"rev-vdW-DF2": -0.09, "r²SCAN+rVV10": -0.04, "optB88-vdW": -0.16, "RPBE": 0.84, "range": "1.00 eV, 354% of their mean size (0.12 eV without RPBE)", "signs": "differ, but only by RPBE's"}, "rates": {"about": "By transition-state theory, at kT/h over the highest in free energy of the top and the two sides, with no tunnelling, diffusion or count of equivalent paths. Where two fragments meet, a constant is per site, and is to be multiplied by both coverages. The adsorbate's atoms vibrate harmonically on a rigid slab, with imaginary modes and those under 50 cm⁻¹ raised to that, which understates the entropy of what is loosely bound. They leave out the layer's own vibrations and the entropy of its arrangements.", "°C": [200, 300, 400], "forward": {"rev-vdW-DF2_zero_point_change_to_the_top_eV": -0.05, "rev-vdW-DF2_prefactor_over_the_top_at_300_°C_per_s": "7.2e+11", "log10_rate_constant_per_s": {"rev-vdW-DF2": [2.1, 3.8, 5.0], "r²SCAN+rVV10": [2.1, 3.8, 5.0], "optB88-vdW": [1.5, 3.3, 4.6], "RPBE": [-10.3, -6.4, -3.7], "range": [12.4, 10.2, 8.7], "range_without_RPBE": [0.6, 0.5, 0.4]}}, "backward": {"rev-vdW-DF2_zero_point_change_to_the_top_eV": -0.03, "rev-vdW-DF2_prefactor_over_the_top_at_300_°C_per_s": "4.6e+12", "log10_rate_constant_per_s": {"rev-vdW-DF2": [-8.1, -4.4, -1.9], "r²SCAN+rVV10": [-10.9, -6.7, -3.8], "optB88-vdW": [-7.4, -3.9, -1.4], "RPBE": [-7.7, -4.1, -1.6], "range": [3.5, 2.8, 2.4], "range_without_RPBE": [3.5, 2.8, 2.4]}}, "from_the_gas": {"about": "Of an ideal gas that is trapped at every collision, and then either leaves or takes this step, on 15 sites a nm². It assumes a free way to where the path begins, which may be a ready hole in the layer, so the real chance may be orders of magnitude lower.", "collisions_per_site_and_s_at_10_Pa": [6900.0, 6300.0, 5800.0], "log10_chance_per_collision_if_the_way_in_is_free": {"rev-vdW-DF2": [-10.1, -9.0, -8.1], "r²SCAN+rVV10": [-10.1, -9.0, -8.1], "optB88-vdW": [-9.0, -8.1, -7.3], "RPBE": [-29.7, -25.1, -21.8], "range": [20.7, 17.0, 14.5], "range_without_RPBE": [1.1, 0.9, 0.8]}}}, "in_rev-vdW-DF2": {"apart": {"SiHCl3*": "it lies clear of the slab", "Cl*": "Cl to 1 Si", "SiHCl2*": "Si to 1 Co and 3 Si"}, "along_the_path": {"before": {"eV_against_the_top_on_the_structures_mesh": -0.82, "parting_Si2–Cl4_Å": 2.04, "bonded": "it lies clear of the slab"}, "top": {"eV_against_the_top_on_the_structures_mesh": 0.0, "parting_Si2–Cl4_Å": 2.35, "bonded": "Si to 1 Si"}, "after": {"eV_against_the_top_on_the_structures_mesh": -0.86, "parting_Si2–Cl4_Å": 3.25, "bonded": "Si to 1 Si; Cl to 1 Co and 1 Si"}}, "at_the_top": {"bonds_to_the_slab_Å": {"Si2–Si(s)": [2.47]}, "own_bonds_Å": {"Cl1–Si2": 2.16, "Si2–H3": 1.53, "Si2–Cl4": 2.35, "Si2–Cl5": 2.11}, "bader_charge_e": -0.64, "bader_charges_e": {"Cl1": -0.74, "Si2": 2.13, "H3": -0.62, "Cl4": -0.66, "Cl5": -0.75}, "work_function_eV": {"the_layer_alone": 3.42, "with_it": 3.98}, "wavenumbers_cm-1": "98i 38 64 70 85 116 156 168 218 232 402 453 668 872 1890", "to_the_nearest_spectators_Å": ["H3–H(l) 1.91", "Si2–H(l) 2.88"], "structure_Å": "Cl1 0.00 0.00 4.49; Si2 0.22 -0.75 2.47; H3 -1.28 -1.06 2.44; Cl4 2.16 0.57 2.37; Cl5 1.11 -2.63 2.80; Si(s) 0.04 -0.58 0.01; H(l) -1.89 -2.79 2.98; H(l) -1.76 1.35 2.57"}}, "notes": ["Some of the clean face's values are from a cell of another width.", "The two faces' tops are bound in unlike ways, so their difference includes a change of path.", "In RPBE the reactant lies above the free molecule at this structure, so barriers and rates from that state mean little there."], "run_times": ["a search for a fragment's layers with the learned potential PET-MAD (279 atoms): 5,493 s on 16 vCPUs (AMD EPYC).", "anneals by molecular dynamics, and relaxations with a learned potential, and not DFT (198 atoms): 154 s on one shared H100.", "relaxations with a learned potential, and not DFT (198 atoms): 2 s on one shared H100.", "rev-vdW-DF2 relaxation of a slab in our DFT code, 4 runs (198 atoms): 214 to 551 s each on 16 vCPUs (AMD EPYC).", "rev-vdW-DF2 single point on a slab in our DFT code, with a search for lower electronic states, 3 runs (198 atoms): 85 to 1,160 s each on 16 vCPUs (AMD EPYC).", "a search for a fragment's poses with the learned potential PET-MAD (149 atoms): 707 s on 16 vCPUs (AMD EPYC).", "a search for a step's saddles with the learned potential PET-MAD, 2 runs (149 to 203 atoms): 1,639 to 5,454 s each on 16 vCPUs (AMD EPYC, Intel Xeon).", "a search for a fragment's poses among spectators with the learned potential PET-MAD (203 atoms): 1,267 s on 16 vCPUs (Intel Xeon).", "rev-vdW-DF2 search for a saddle and its ends in our DFT code, with the learned potential PET-MAD choosing the steps (203 atoms): 2,197 s on 16 vCPUs (Intel Xeon).", "r²SCAN+rVV10 single point on a slab in our DFT code, with a search for lower electronic states (198 atoms): 479 s on 16 vCPUs (Intel Xeon).", "optB88-vdW single point on a slab in our DFT code, with a search for lower electronic states (198 atoms): 148 s on 16 vCPUs (AMD EPYC).", "RPBE single point on a slab in our DFT code, with a search for lower electronic states (198 atoms): 284 s on 16 vCPUs (Intel Xeon).", "rev-vdW-DF2 single point on a slab in our DFT code, with a search for lower electronic states (203 atoms): 358 s on 32 vCPUs (AMD EPYC).", "r²SCAN+rVV10 single point on a slab in our DFT code, with a search for lower electronic states (203 atoms): 220 s on 32 vCPUs (AMD EPYC).", "optB88-vdW single point on a slab in our DFT code, with a search for lower electronic states (203 atoms): 66 s on 32 vCPUs (AMD EPYC).", "RPBE single point on a slab in our DFT code, with a search for lower electronic states (203 atoms): 53 s on 32 vCPUs (AMD EPYC).", "rev-vdW-DF2 force constants of an adsorbate by finite differences in our DFT code (203 atoms): 2,801 s on 16 vCPUs (Intel Xeon)."]}